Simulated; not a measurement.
{"formula": "MgCo2(PO4)2", "space_group": "P2_1/c", "property": "band gap and magnetic moments under pressure", "method": {"name": "r²SCAN+U (U = 2.3 eV on Co), from cells of slightly less and more volume with the shape and atoms relaxed, at 0 K", "program": "dft", "known_error": "In our tests of r²SCAN on nine mostly stiff crystals without moments, the gap's dE/d ln V was on average 1.0 eV from the measured one and its dE/dP 7 meV per GPa, though a soft crystal's error per GPa can be many times that, and those tests say nothing of a magnet's slopes."}, "notes": ["The remaining notes are on the crystal's structure and ground state.", "In our tests on oxides, the gap in r²SCAN with a U missed measured ones by 0.5 eV on average, and was about as often too wide as too narrow.", "r²SCAN+U can choose the wrong magnetic order, or give one to a crystal that really has none."], "caution": "Some of these results are doubtful; see the notes after them.", "structure": {"cell": {"a": 5.08, "b": 8.299, "c": 8.801, "beta": 120.46}, "sites": [["Mg", "2a", 0, 0, 0], ["Co", "4e", 0.0242, 0.1405, 0.6163], ["P", "4e", 0.3394, 0.6941, 0.3012], ["O", "4e", 0.1909, 0.6369, 0.7415], ["O", "4e", 0.196, 0.5791, 0.141], ["O", "4e", 0.2608, 0.6388, 0.4394], ["O", "4e", 0.3139, 0.1948, 0.1221]], "relaxed_in": "r²SCAN+U (U = 2.3 eV on Co)", "starting_structure": "a calculated one from the Materials Project"}, "values": {"gap_slope_with_pressure_meV_per_GPa": -10.3, "gap_slope_with_log_volume_eV": 0.83, "least_direct_gap_slope_with_log_volume_eV": 0.85, "log_moment_slope_with_log_volume": 0.01, "hydrostatic_bulk_modulus_GPa": 80.2}, "ground_state": {"method": "r²SCAN+U", "program": "dft", "energy_above_hull_meV_per_atom": 0, "band_gap_eV": 3.81, "magnetic_order": "antiferromagnetic"}, "notes_on_the_results": {"notes": ["With 2% less and more volume (steps of 0.02 in ln V), and the shape and atoms relaxed, in the same magnetic order, the pressure changes by +1.65 and −1.56 GPa, which is a bulk modulus of 80.2 GPa. Each 1% of volume changes a by 0.05%, b by 0.40% and c by 0.34%, and the angles too.", "The r²SCAN+U gap changes by −18 meV when squeezed and by +15 meV when stretched, so dE/d ln V is 0.83 eV and dE/dP is −10.3 meV per GPa.", "The least direct gap changes by −18 meV when squeezed and by +16 meV when stretched, so its dE/d ln V is 0.85 eV and its dE/dP is −10.6 meV per GPa.", "The integral of the spin density's size, which is 0.46 μB per atom, changes by −0.03% when squeezed and by +0.02% when stretched, so d ln m/d ln V is 0.01.", "A slope of under 1 eV in the volume is within the method's error, so even its sign is unsure."]}, "run_times": {"this_property": ["r²SCAN+U relaxation in a fixed cell, 7 runs (52 atoms, 72 k-points, spin-polarised): from 67 s (2 steps) to 1.9 min (5 steps) on 16 vCPUs (AMD EPYC), summing to 12 min.", "r²SCAN+U single point with band energies, 3 runs (52 atoms, 72 k-points, spin-polarised): from 80 s (bands at 47 k-points) to 98 s (bands at 48 k-points) on 16 vCPUs (AMD EPYC), summing to 4.3 min.", "Together these used 4.2 vCPU-hours."]}}